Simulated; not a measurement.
{"formula": "Pm2TbYN4", "space_group": "P2/m", "property": "band gap", "method": {"name": "HSE06, without phonons or spin–orbit coupling", "program": "our DFT code", "known_error": "In our tests on six semiconductors with 4f electrons in the core, HSE06's gap was narrower than the measured one, mostly an edge of absorption, by 0.35 eV on average and by up to 0.6."}, "notes": ["Real 4f levels can lie within the gap, and absorb light below it.", "Coordinates of k are in the reciprocal axes of the conventional cell.", "The remaining notes are on the crystal's structure and ground state.", "Pm and Tb are calculated as trivalent, with their 4f electrons held in the core, so those moments and levels are left out. Their PAW files are pslibrary's, regenerated with an added f projector that was set by agreement with VASP."], "structure": {"cell": {"a": 6.132, "b": 3.541, "c": 6.137, "beta": 109.45}, "sites": [["Pm", "1a", 0, 0, 0], ["Pm", "1e", 0.5, 0.5, 0], ["Tb", "1f", 0, 0.5, 0.5], ["Y", "1g", 0.5, 0, 0.5], ["N", "2m", 0.2478, 0, 0.7421], ["N", "2n", 0.2532, 0.5, 0.2582]], "relaxed_in": "r²SCAN", "starting_structure": "a calculated one from the Alexandria database"}, "values": {"band_gap_eV": 0.73, "gap_type": "direct", "valence_top_at": "Γ", "conduction_bottom_at": "Γ", "least_direct_gap_eV": 0.73}, "ground_state": {"method": "r²SCAN", "program": "our DFT code", "energy_above_hull_meV_per_atom": 13, "band_gap_eV": 0.26, "magnetic_order_without_4f_moments": "none"}, "notes_on_the_results": {"notes": ["The conduction bands are as low at the zone-boundary point k = (0.5, 0.5, −0.5), to within 0.01 eV."]}, "run_times": {"this_property": ["Our DFT code, HSE06 single point (8 atoms, 128 k-points): 56 s on 16 vCPUs (Intel Xeon).", "Our DFT code, HSE06 single point with band energies (8 atoms, 128 k-points, bands at 5 k-points): 2.2 min on 16 vCPUs (Intel Xeon).", "Together these used 50 vCPU-minutes."]}}